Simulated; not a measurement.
{"formula": "LiScO2", "space_group": "I4_1/amd", "property": "point defect", "of": {"defect": "Mg on Sc's site"}, "method": {"name": "r²SCAN supercell at one k-point, searched from several starting structures in PBEsol, relaxed in VASP, given its energies by single points in our DFT code, corrected for its size, and set against HSE06's band edges", "program": "VASP 6.6.1 for the supercells' structures, with our DFT code for their energies, our DFT code for the band edges and the permittivity, and pydefect 0.10.1 for the correction", "known_error": "Twenty-four acceptors' levels were 0.26 eV from measured ones on average, and mostly too deep, and localised holes were up to 0.8 eV too deep; formation energies were 0.5 eV off for Schottky and Frenkel pairs, nearly all in halides, and a like calculation of neutral oxygen vacancies was 0.8 eV off. All those tests but the oxygen vacancies' had VASP's energies for the supercells, and not our DFT code's. The cells weren't relaxed again in our DFT code, which would usually change the energies only slightly. A capture's relaxation and emission peak are more sensitive to that."}, "notes": ["Charges from +1 to −1 were calculated, in a supercell of 96 atoms whose images lie 10.0 Å apart. There, at one mean-value k-point, away from Γ, VASP relaxed nine defect structures with PBEsol, and then, with r²SCAN, the best at each charge that the defect held. A relaxation stops, often at its first step in the second functional, once it is predicted to gain under 4 meV more in the first or 8 meV in the second, and that gain is counted. One that runs out of steps may have up to 50 meV left. The size correction (after Kumagai and Oba) uses a static permittivity of 17 to 35 by axis.", "The remaining notes are on the crystal's structure and ground state.", "The gap in r²SCAN is typically 20 to 30% too narrow, by our tests."], "caution": "Some of these results are doubtful; see the notes after them.", "structure": {"origin_choice": 2, "cell": {"a": 4.18, "c": 9.277}, "sites": [["Li", "4a", 0, 0.75, 0.125], ["Sc", "4b", 0, 0.25, 0.375], ["O", "8e", 0, 0.25, 0.1461]], "relaxed_in": "r²SCAN", "starting_structure": "a calculated one from the Materials Project"}, "values": {"host_band_gap_eV": 5.75, "stable_charges": [0, -1], "further_charges_may_be_stable": true, "transition_levels": [{"charges": "0/-1", "above_valence_band_eV": 0.9, "below_conduction_band_eV": 4.85, "kind": "hole localised at the defect"}], "formation_energy_with_fermi_level_at_valence_band_top_eV": {"+1": null, "0": 1.44, "-1": 2.34}, "formation_energy_with_fermi_level_in_mid_gap_eV": -0.54, "growth_for_these_energies": {"favours_the_defect": "most", "chemical_potentials_from_elements_at_0_K_eV": {"Mg": -4.85, "Sc": -8.37}, "in_equilibrium_with": ["O₂ gas at 1000 K and 1 bar", "solid Li₂O from the Materials Project", "solid MgO from the Materials Project"]}, "unpaired_electrons": {"0": 1, "-1": 0}, "capture_of_a_carrier": {"charge_before": 0, "captures": "electron", "zero_phonon_line_eV": 4.85, "relaxation_energy_eV": 1.22, "mean_phonon_energy_meV": 66, "huang_rhys_factor": 18.6, "classical_barrier_to_nonradiative_capture_eV": 2.72, "emission_peak_if_radiative_eV": 3.64, "emission_width_at_300_K_eV": 0.72}}, "ground_state": {"method": "r²SCAN", "program": "our DFT code", "energy_above_hull_meV_per_atom": 0, "magnetic_order": "none"}, "notes_on_the_results": {"notes": ["Aligned by the mean electrostatic potential, HSE06's valence-band top lies 0.72 eV below r²SCAN's, and its conduction-band bottom 0.49 eV above r²SCAN's, whose gap is 4.55 eV with the supercell's settings. Unless it is said below, a deep level stays put while those edges move, so its depth changes by that edge's shift.", "The formation energies and levels are from single points in our DFT code with r²SCAN, at the same k-point, on the structures that VASP relaxed: the perfect cell's and the defect's at charges of +1 and −1, and also as the trapped hole distorts it. The elements' energies are our DFT code's too, as the chemical potentials are. The structures, the spins, the orbitals that decide which states count and the relaxation that follows a capture are VASP's. So are r²SCAN's own gap and band edges above, and the energy by which the perfect crystal traps a carrier, which therefore compares only roughly with the energies here.", "At the level (0/−1) the hole is localised on a single O (one with 3 Li, 1 Mg and 2 Sc neighbours). Its energy is taken from the orbital that it empties, in the distorted cell with that orbital filled, since r²SCAN would spread it out, and moves with the valence-band top from r²SCAN to HSE06. It isn't known whether the defect can turn positive, since no starting structure put a second hole into the first one's distortion.", "At a charge of −1, it has 6 O at 2.09 to 2.12 Å, where Sc had 6 O at 2.11 Å. At a charge of 0 the defect has the localised hole. 72% of its orbital is on one O. The O's 3 bonds to Li, of 2.07 to 2.27 Å, lengthen by between 0.10 and 0.18 Å, its 2 bonds to Sc, of 2.08 to 2.12 Å, lengthen by between 0.14 and 0.17 Å, and its bond to Mg, of 2.09 Å, hardly changes.", "At a charge of +1 it or the atoms near it can rearrange, but the best such structure that was found didn't come out stable: it has 6 O at 1.96 to 2.17 Å, where Sc had 6 O at 2.11 Å, and 2 O atoms have moved 0.7 Å off their sites, and two O have formed a bond of 1.57 Å.", "At a charge of 0 the defect can capture an electron from the conduction-band bottom, which frees 4.85 eV. The atoms then move, by 1.6 amu^½ Å in mass-weighted distance, and give 1.22 eV to phonons, so the emission peaks at 3.64 eV. Of that relaxation, 0.39 eV is the correction for the cell's size, mostly for the ions' polarisation beyond it. The motion and its forces are only those within the cell. By the forces that set off that motion, the phonons' mean energy is 66 meV, and so the Huang–Rhys factor is 19. That makes the band 0.66 eV wide at half its height in the cold, and 0.72 eV at 300 K. The two states' parabolas cross 2.7 eV up, which is the classical barrier to capture without light. Any error in HSE06's gap passes into these energies. Stiff modes rule the phonons' mean energy, so the Huang–Rhys factor is a lower bound. The electron is taken from its band's edge, though by this method it first traps itself in this crystal, by 0.19 eV, which would lower the zero-phonon line by as much. In our tests in GaN, this method's emission peaks were 0.15 to 0.9 eV too low.", "By this method a hole also traps itself in the perfect crystal, by 0.43 eV, so no more than the rest of its depth binds it to the defect.", "O₂ is taken as no richer than at 1000 K and 1 bar, and all else is at 0 K. With the Fermi level less than 3.42 eV below the conduction-band bottom its energy is below zero, so it would form until it had pushed the Fermi level back.", "Only the nearest neighbours are listed, so longer bonds may be left out. HSE06 often makes so wide a gap too narrow, by a few tenths of an eV or, in the widest, by over 2 eV, so levels may lie further from one edge or both than is given, and one just inside the true gap may be missed. The edges' error also passes into the formation energies of charged states, and of those with a shallow or localised carrier.", "With two or more holes, this defect may have a lower structure than the search found, since two O atoms can then bond, and not every pair was tried. So the values that this is likeliest to change aren't given, and the others are for the structures that were found.", "The remaining notes are on the crystal's structure and ground state.", "Learned potentials relaxed some other structures of this formula and put them higher, and DFT didn't calculate them, so one may still be lower."]}, "run_times": {"this_property": ["Our DFT code, r²SCAN single point (8 atoms, 128 k-points): 4 s on 4 vCPUs (Intel Xeon 6975P-C).", "Our DFT code, HSE06 single point with band energies (8 atoms, 75 k-points, bands at 2 k-points): 14 s on 16 vCPUs (Intel Xeon).", "Our DFT code, r²SCAN single point with band energies (8 atoms, 245 k-points, bands at 4 k-points): 10 s on 4 vCPUs (Intel Xeon).", "Our DFT code, r²SCAN DFPT Γ-point phonons, permittivity and Born charges with their ground state (8 atoms, 128 k-points, further k-points of its own for the field's response): 22 s on 4 vCPUs (AMD EPYC).", "pydefect, finite-size charge corrections, 15 runs: 2 to 8 s each on 4 vCPUs (AMD EPYC), summing to 49 s.", "Our DFT code, r²SCAN single point, 4 runs (96 atoms, 1 k-point): from 18 s (charged cell) to 32 s on 4 vCPUs (Intel Xeon), summing to 90 s.", "Our DFT code, r²SCAN single point with band energies (8 atoms, 245 k-points, bands at 22 k-points): 5 s on 4 vCPUs (Intel Xeon).", "Its runs, timed or not, include those on the perfect crystal, and any on an element, but not those behind its hull of competing phases."]}}